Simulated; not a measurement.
{"step": "HCOOH* → CHOH* + O*", "covered_by": "C2H5*, 5 in the cell, or 4.9 a nm²", "face": "Ru(0001)", "about": "Part of a network of reactions for the thermal atomic layer deposition of Ru on itself. The slab was cut from the crystal at rev-vdW-DF2's lattice (a = 2.711, c = 4.276 Å), and is 6.4 Å thick, with its lowest 50% of atoms held. In rev-vdW-DF2's tests of this slab with Cl, CO and an adatom, a finer k-mesh than the energies' moved an energy of adsorption by up to 0.01 eV (0.5%), a wider cell (where the site was the same) by 0.01 eV (0.6%), and more held layers by 0.07 eV (3.3%), where the percentages are of those energies' mean size.", "method": "Plane-wave PAW DFT in our DFT code. rev-vdW-DF2 made the structures and vibrations, from starts that learned potentials proposed, and r²SCAN+rVV10, optB88-vdW and RPBE are single points on those structures. optB88-vdW is close kin to rev-vdW-DF2, so their agreement shows little. RPBE has no dispersion, so it binds large fragments too weakly, to the slab and to each other. A star marks what is adsorbed. Energies are electronic, with no zero-point energy unless they say so. PET-MAD ran with D3 dispersion. The slab is Ru64, with its lowest 32 atoms held, in a cell of 1.02 nm² by 25 Å, with a dipole correction. Its k-mesh is 2×2 shifted for structures and 3×3 shifted for energies, which are extrapolated from a Gaussian smearing of 0.2 eV. Each energy had a search for lower electronic states. rev-vdW-DF2's also tested for a magnet, and the other methods have spin only where it found one. In a bond or a structure the slab's atoms are marked (s) and the layer's (l), and z is from the slab's highest atom under the layer alone. Atoms count as bonded within 1.22 times the sum of their covalent radii plus 0.1 Å, and hollows of different stacking aren't told apart. Wavenumbers are with the slab held still, so by the reduced mass the stretch of a bond to one of its atoms is too low, by up to about half where that atom is much the lighter. The layer is held still too, so the stretch of a heavy atom's bond to one of its light atoms can be several times too low. The layer's copies are spectators, and whatever the equation names is added to them. Every structure has that same count, which stay whole on the slab but are arranged anew, and its energy is taken against the layer alone, as its own search arranged it, which needn't be the lowest way. What is added can squeeze the spectators into the rest of a small cell, which can cost more than on a wide face at this coverage. Only a metal atom that is added, bare or in a complex, may bond to spectators, and not if one of its ligands is their like. Any other bond to one counts as another species, and so as another step. Whether such a layer would form, or last at a process's temperature, isn't tested here. Each reactant and product is at its lowest found, in a cell of its own with the whole layer.", "the_layer_alone_in_rev-vdW-DF2": {"copies_by_their_bonds": {"C to 3 Ru; H to 1 Ru": 2, "C to 2 Ru": 1, "C to 3 Ru; H to 1 Ru (×2)": 1, "C to 1 Ru": 1}}, "search": "The learned potential PET-MAD began 18 scans and 40 guesses with the bonds half made, tried tops in 64 further arrangements of the spectators, and refined the lowest. DFT tried 3 of its lowest paths, and a lower one may exist. Moves between sites, of the spectators too, are taken to be faster than the step.", "known_errors": ["Against 15 barriers of small molecules on Ru, Rh, Ir and NiAl, derived from measurements (three are those of functionals that match molecular beams, one of them RPBE), the mean absolute error was 0.41 eV (46% of the mean size) in rev-vdW-DF2, 0.50 (55%) in r²SCAN+rVV10, 0.35 (39%) in optB88-vdW and 0.16 (18%) in RPBE. On average rev-vdW-DF2 put the 7 from the gas 0.56 eV (77%) too low, the 5 splittings on the surface 0.29 eV (31%) too low and the 3 recombinations 0.28 eV (22%) too high. In rev-vdW-DF2, 29 differences between them of over 0.2 eV (0.87 on average) were 58% off, and 86% had the right sign. So rev-vdW-DF2 missed our pass mark (0.2 eV and 25%, with differences under 50% off and 85% right in sign). RPBE met it. Trends between faces are barely tested. No measured case had a halogen, a precursor or a large ligand, or was on Mo or a silicide.", "That check is of clean faces. Among spectators only two values were checked, water's binding among O on Ru and CO's barrier to burning among O on Rh (with 0.44 of a layer, against the measured 0.5), and the mean absolute error was 0.18 eV (20% of the mean size) in rev-vdW-DF2, 0.33 (37%) in r²SCAN+rVV10, 0.18 (21%) in optB88-vdW and 0.27 (30%) in RPBE. These are too few for a pass.", "A lower arrangement may exist. A fragment that is no step's reactant has seldom had such a start.", "Of 161 random states and tops on covered faces, a search twice as long from another seed found one lower by over 0.1 eV for 29 (18%), by 1.12 eV at most, and only a higher one for 25. It found one for 1 of the 2 that had none.", "In 14 random cases with no spin in the narrower cells, VASP's r²SCAN+rVV10 gave the saddles' heights over their two ends within 0.008 eV of this program's on average (1.0% of their mean size), and 0.04 eV at worst."], "outcome": "The top is a saddle that was converged on DFT's forces, with a negative curvature along its mode. DFT relaxations from its two sides gave the structures before and after it. Those could stop at 0.05 eV/Å, so either may be a shelf and no true minimum.", "top_above_the_reactants_eV": {"covered": {"rev-vdW-DF2": 1.13, "r²SCAN+rVV10": 1.17, "optB88-vdW": 1.09, "RPBE": 1.41, "range": "0.32 eV, 27% of their mean size (0.08 eV without RPBE)"}, "clean": {"rev-vdW-DF2": 0.59, "r²SCAN+rVV10": 0.55, "optB88-vdW": 0.63, "RPBE": 0.9}}, "top_above_the_free_molecule_eV": {"covered": {"rev-vdW-DF2": 0.44, "r²SCAN+rVV10": 0.28, "optB88-vdW": 0.35, "RPBE": 1.74, "range": "1.46 eV, 208% of their mean size (0.16 eV without RPBE)", "signs": "agree"}, "clean": {"rev-vdW-DF2": -0.25, "r²SCAN+rVV10": -0.47, "optB88-vdW": -0.23, "RPBE": 0.72}}, "top_above_the_products_eV": {"covered": {"rev-vdW-DF2": 1.49, "r²SCAN+rVV10": 1.63, "optB88-vdW": 1.52, "RPBE": 1.32, "range": "0.31 eV, 21% of their mean size (0.14 eV without RPBE)"}, "clean": {"rev-vdW-DF2": 1.2, "r²SCAN+rVV10": 1.31, "optB88-vdW": 1.19, "RPBE": 1.06}}, "reaction_energy_eV": {"covered": {"rev-vdW-DF2": -0.36, "r²SCAN+rVV10": -0.46, "optB88-vdW": -0.43, "RPBE": 0.09, "range": "0.55 eV, 164% of their mean size (0.10 eV without RPBE)", "signs": "differ, but only by RPBE's"}, "clean": {"rev-vdW-DF2": -0.61, "r²SCAN+rVV10": -0.76, "optB88-vdW": -0.56, "RPBE": -0.15}}, "rise_of_the_top_from_the_clean_face_eV": {"rev-vdW-DF2": 0.7, "r²SCAN+rVV10": 0.75, "optB88-vdW": 0.59, "RPBE": 1.03, "range": "0.44 eV, 57% of their mean size (0.16 eV without RPBE)", "signs": "agree"}, "rates": {"about": "By transition-state theory, at kT/h over the highest in free energy of the top and the two sides, with no tunnelling, diffusion or count of equivalent paths. Where two fragments meet, a constant is per site, and is to be multiplied by both coverages. The adsorbate's atoms vibrate harmonically on a rigid slab, with imaginary modes and those under 50 cm⁻¹ raised to that, which understates the entropy of what is loosely bound. They leave out the layer's own vibrations and the entropy of its arrangements.", "°C": [200, 300, 400], "forward": {"rev-vdW-DF2_zero_point_change_to_the_top_eV": 0.0, "rev-vdW-DF2_prefactor_over_the_top_at_300_°C_per_s": "1.0e+12", "log10_rate_constant_per_s": {"rev-vdW-DF2": [0.0, 2.1, 3.6], "r²SCAN+rVV10": [-0.4, 1.8, 3.3], "optB88-vdW": [0.5, 2.5, 3.9], "RPBE": [-3.0, -0.4, 1.5], "range": [3.5, 2.9, 2.4], "range_without_RPBE": [0.9, 0.7, 0.6]}}, "backward": {"rev-vdW-DF2_zero_point_change_to_the_top_eV": 0.07, "rev-vdW-DF2_prefactor_over_the_top_at_300_°C_per_s": "5.9e+12", "log10_rate_constant_per_s": {"rev-vdW-DF2": [-3.8, -0.9, 1.1], "r²SCAN+rVV10": [-5.3, -2.2, 0.1], "optB88-vdW": [-4.2, -1.2, 0.9], "RPBE": [-2.0, 0.6, 2.4], "range": [3.3, 2.8, 2.3], "range_without_RPBE": [1.5, 1.3, 1.0]}}, "from_the_gas": {"about": "Of an ideal gas that is trapped at every collision, and then either leaves or takes this step, on 15 sites a nm². It assumes a free way to where the path begins, which may be a ready hole in the layer, so the real chance may be orders of magnitude lower.", "collisions_per_site_and_s_at_10_Pa": [12000.0, 11000.0, 10000.0], "log10_chance_per_collision_if_the_way_in_is_free": {"rev-vdW-DF2": [-9.7, -8.8, -8.1], "r²SCAN+rVV10": [-8.0, -7.4, -6.9], "optB88-vdW": [-8.8, -8.0, -7.5], "RPBE": [-23.6, -20.2, -17.9], "range": [15.6, 12.8, 11.0], "range_without_RPBE": [1.7, 1.4, 1.2]}}}, "in_rev-vdW-DF2": {"apart": {"HCOOH*": "O to 1 Ru", "CHOH*": "C to 3 Ru; H to 1 Ru", "O*": "O to 3 Ru"}, "along_the_path": {"before": {"eV_against_the_top_on_the_structures_mesh": -0.41, "parting_O1–C2_Å": 1.31, "bonded": "O to 1 Ru; C to 1 Ru"}, "top": {"eV_against_the_top_on_the_structures_mesh": 0.0, "parting_O1–C2_Å": 1.87, "bonded": "O to 3 Ru; C to 1 Ru"}, "after": {"eV_against_the_top_on_the_structures_mesh": -0.65, "parting_O1–C2_Å": 2.91, "bonded": "O to 3 Ru; C to 2 Ru"}}, "at_the_top": {"bonds_to_the_slab_Å": {"O1–Ru(s)": [2.06, 2.11, 2.17], "C2–Ru(s)": [2.0]}, "own_bonds_Å": {"C2–H3": 1.1, "C2–O4": 1.33, "O4–H5": 0.99}, "bader_charge_e": -0.75, "bader_charges_e": {"O1": -0.84, "C2": 0.59, "H3": 0.06, "O4": -1.1, "H5": 0.54}, "work_function_eV": {"the_layer_alone": 3.69, "with_it": 3.82}, "wavenumbers_cm-1": "249i 135 189 241 288 348 454 534 689 961 1161 1196 1367 3015 3293", "to_the_nearest_spectators_Å": ["H5–H(l) 1.95", "H3–H(l) 1.99", "H5–H(l) 2.25"], "structure_Å": "O1 0.00 0.00 1.42; C2 -1.57 0.78 2.08; H3 -1.85 -0.11 2.66; O4 -1.35 1.79 2.92; H5 -1.24 2.60 2.36; Ru(s) -0.02 -1.40 -0.08; Ru(s) -1.46 0.89 0.08; Ru(s) 1.33 1.00 0.12; H(l) 0.58 3.08 1.87; H(l) -2.54 -1.78 1.84; H(l) -2.92 4.04 1.98"}}, "notes": ["In RPBE the reactant lies above the free molecule at this structure, so barriers and rates from that state mean little there."], "doubts": ["Some of these results are doubtful; see the notes after them."], "notes_on_the_results": {"doubts": ["In rev-vdW-DF2 4 of 5 starts of CHOH* didn't stay as they were. The lowest of those became COH* + H*, 1.02 eV below the given state, which may be short-lived.", "In rev-vdW-DF2 1 of 4 starts of CHOH* on the clean face didn't stay as they were. The lowest of those became COH* + H*, 0.90 eV below the given state, which may be short-lived."]}, "run_times": ["a search for a fragment's layers with the learned potential PET-MAD (141 atoms): 2,943 s on 16 vCPUs (AMD EPYC).", "anneals by molecular dynamics, and relaxations with a learned potential, and not DFT (99 atoms): 108 s on one shared H100.", "relaxations with a learned potential, and not DFT (99 atoms): 2 s on one shared H100.", "rev-vdW-DF2 relaxation of a slab in our DFT code, 5 runs (99 atoms): 84 to 230 s each on 16 vCPUs (AMD EPYC, Intel Xeon).", "rev-vdW-DF2 single point on a slab in our DFT code, with a search for lower electronic states, 3 runs (99 to 104 atoms): 53 to 621 s each on 16 vCPUs (AMD EPYC, Intel Xeon).", "a search for a fragment's poses with the learned potential PET-MAD (69 atoms): 489 s on 16 vCPUs (AMD EPYC).", "a search for a step's saddles with the learned potential PET-MAD, 2 runs (69 to 104 atoms): 1,108 to 3,104 s each on 16 vCPUs (AMD EPYC, Intel Xeon).", "a search for a fragment's poses among spectators with the learned potential PET-MAD (104 atoms): 415 s on 16 vCPUs (AMD EPYC).", "rev-vdW-DF2 search for a saddle and its ends in our DFT code, with the learned potential PET-MAD choosing the steps (104 atoms): 1,585 s on 16 vCPUs (Intel Xeon).", "r²SCAN+rVV10 single point on a slab in our DFT code, with a search for lower electronic states, 2 runs (99 to 104 atoms): 129 to 493 s each on 16 vCPUs (AMD EPYC, Intel Xeon).", "optB88-vdW single point on a slab in our DFT code, with a search for lower electronic states, 2 runs (99 to 104 atoms): 46 to 116 s each on 16 vCPUs (AMD EPYC, Intel Xeon).", "RPBE single point on a slab in our DFT code, with a search for lower electronic states, 2 runs (99 to 104 atoms): 39 to 209 s each on 16 vCPUs (AMD EPYC, Intel Xeon).", "rev-vdW-DF2 force constants of an adsorbate by finite differences in our DFT code (104 atoms): 447 s on 16 vCPUs (AMD EPYC)."]}